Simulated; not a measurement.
{"formula": "CsFeInF6", "space_group": "C2", "property": "magnetic ordering temperature, exchange couplings and magnons", "method": {"name": "r²SCAN+U (U = 2.5 eV on Fe) fit to collinear orders' energies, with a classical Monte Carlo", "program": "The DFT code and UppASD 6.0.2", "known_error": "On oxides and fluorides with a U it was mostly too low, and came within a quarter of the measured ordering temperature for 7 of 9 in our first test but only 1 of 11 in a second, where it gave 0.1 to 2 times the measured one, and it was far too high for a ferromagnetic iodide."}, "notes": ["These values belong to the calculated collinear order, which may well not be the real one, and another order would have others.", "The couplings are from the energies of collinear orders, with the relaxed crystal held. 20 runs were made, in cells of up to 36 atoms. The k-meshes have 16 to 36 points.", "The model leaves out anisotropy, which can hold a collinear order against a small gain.", "The Curie–Weiss temperature is much rougher than an ordering temperature, and can have the wrong sign where couplings compete.", "A coupling's neighbours are the number of such pairs that an atom of its first site has, on average.", "With the same couplings, quantum spins S would have mean-field and Curie–Weiss temperatures (S + 1)/S times as large as these classical ones.", "With a U the couplings and magnons may still be too strong. Classical spins order too low, which can hide that in the temperature.", "The remaining notes are on the crystal's structure and ground state.", "The crystal's structure is within 0.1 Å of space group P312.", "In our tests on five chlorides and bromides, the gap in r²SCAN with a U was up to 1.5 eV too narrow. We have tested no fluoride, whose gap may be several eV too narrow.", "r²SCAN+U can choose the wrong magnetic order, or give one to a crystal that really has none.", "With a U, an order of the d orbitals can distort a crystal far more than it really does."], "caution": "Some of these results are doubtful; see the notes after them.", "structure": {"cell": {"a": 5.612, "b": 9.834, "c": 6.42, "beta": 90.04}, "sites": [["Cs", "2a", 0, 0, 0], ["Fe", "2b", 0, 0.3337, 0.5], ["In", "2b", 0, 0.6665, 0.5], ["F", "4c", 0.1105, 0.4989, 0.3238], ["F", "4c", 0.1872, 0.1909, 0.327], ["F", "4c", 0.19, 0.8031, 0.3175]], "relaxed_in": "r²SCAN+U (U = 2.5 eV on Fe)", "starting_structure": "a calculated one from the Alexandria database"}, "values": {"curie_temperature_K": null, "mean_field_temperature_K": null, "curie_weiss_temperature_K": -0.43, "model_keeps_the_order": false, "magnon_bandwidth_meV": null, "mean_spins_with_what_they_induce_μB": {"Fe": 4.0}, "chief_couplings": [{"pair": "Fe–Fe", "distance_Å": 5.61, "neighbours": 2, "J_meV": -0.02}, {"pair": "Fe–Fe", "distance_Å": 5.66, "neighbours": 4, "J_meV": -0.02}, {"pair": "Fe–Fe", "distance_Å": 6.42, "neighbours": 2, "J_meV": 0.0}, {"pair": "Fe–Fe", "distance_Å": 8.52, "neighbours": 2, "J_meV": 0.0}, {"pair": "Fe–Fe", "distance_Å": 8.56, "neighbours": 8, "J_meV": 0.0}]}, "ground_state": {"method": "r²SCAN+U", "program": "dft", "energy_above_hull_meV_per_atom": 28, "magnetic_order": "ferromagnetic", "kind_of_order_is_decided_in_this_method": false}, "notes_on_the_results": {"notes": ["They are fitted to E = −Σ J e·e over pairs of unit vectors, so a positive J favours parallel spins. There are 7 couplings, out to 8.6 Å, which take in those of longer bonds. Of the couplings, 1 is too small to tell from none, and taken as none. The fit misses the energies by 0.00 meV per spin, where those energies span 0.08 meV per spin. One of the orders lies 0.08 meV per spin below the calculated order.", "All of one atom's couplings add up to: Fe −0.11 meV.", "Cooled in UppASD, the model ends in a spiral with a period of about 7.6 Å, 0.08 meV per spin below this order. In that state the Fe–Fe pairs at 5.61 Å that are parallel in this order have a mean cosine of −0.50, and the Fe–Fe pairs at 5.66 Å that are parallel in this order have a mean cosine of −0.50.", "In a classical Monte Carlo (UppASD) the cooled state orders at 0.09 K, against 0.22 K in mean field. Since that state isn't the collinear order that was calculated, neither of its temperatures is given as a value.", "The remaining notes are on the crystal's structure and ground state.", "The crystal's relaxation began in space group P312 with 9 atoms in the primitive cell, and didn't keep that symmetry.", "The magnetic order is undecided, since the lowest states are too close to rank with confidence.", "The gap depends on the order: in r²SCAN+U and on the same k-points, another state, with opposed spins and no net moment, has a gap that is 0.07 eV wider."]}, "run_times": {"this_property": ["r²SCAN+U single point, 6 runs (18 atoms, spin-polarised): from 36 s (30 k-points) to 65 s (32 k-points) on 4 vCPUs (Intel Xeon), summing to 5.1 min.", "r²SCAN+U single point, 14 runs (spin-polarised): from 17 s (18 atoms, 24 k-points) to 55 s (36 atoms, 18 k-points) on 16 vCPUs, summing to 7.8 min.", "UppASD, classical Heisenberg Monte Carlo temperature scan with the model's ground state (1 spin and 9 couplings per cell, supercells of some thousands of spins): 54 s on 16 vCPUs (AMD EPYC).", "Together these used 2.7 vCPU-hours."]}}